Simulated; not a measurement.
{"formula": "LiSO3F", "space_group": "C2/m", "property": "relaxed structure and formation energy", "method": {"name": "r²SCAN+rVV10", "program": "dft", "known_error": "On layered crystals in our tests, it missed measured formation enthalpies by 0.08 eV per atom and volumes by 1.9% on average. Its competing phases and elements may have used one too. Put on one zero, their energies agreed within 0.13 meV per atom in nine of ten, but about one magnetic run in fifty ended in another state."}, "notes": ["The hull is built from a list of measured and predicted phases of these elements, in the same method. Most of those were relaxed by a learned potential and then loosely by DFT, which in a few left the potential's cell as it was.", "A label such as O1 counts that element's sites, in the structure's order.", "Our list of phases has no other structure of this formula, so none was compared.", "The gap in r²SCAN+rVV10 is typically 20 to 30% too narrow, by our tests."], "structure": {"cell": {"a": 8.436, "b": 7.458, "c": 4.649, "beta": 92.42}, "sites": [["Li", "4g", 0, 0.1929, 0], ["S", "4i", 0.2915, 0, 0.2948], ["O", "4i", 0.1248, 0, 0.1994], ["O", "8j", 0.1267, 0.3361, 0.7642], ["F", "4i", 0.2839, 0, 0.6321]], "relaxed_in": "r²SCAN+rVV10", "before_relaxation": {"source": "a measured one from the Crystallography Open Database", "space_group": "C2/m", "cell": {"a": 8.54, "b": 7.62, "c": 4.98, "beta": 90}, "sites": [["Li", "4g", 0, 0.1947, 0], ["S", "4i", 0.2913, 0, 0.2715], ["O", "4i", 0.131, 0, 0.1722], ["O", "8j", 0.1274, 0.3403, 0.7792], ["F", "4i", 0.2744, 0, 0.5827]]}}, "values": {"formation_energy_eV_per_atom": -1.957, "energy_above_hull_meV_per_atom": 0, "cohesive_energy_eV_per_atom": 4.31, "band_gap_eV": 6.83, "gap_is_direct": true, "least_direct_gap_eV": 6.83, "density_g_per_cm3": 2.41, "volume_Å3_per_atom": 12.18, "magnetic_order": "none", "dimensions_of_bonding": 2, "is_polar": false, "nearest_neighbours_Å": {"S–O": 1.44, "S–F": 1.57, "Li–O": 1.89}, "neighbours": {"Li": "4 O (2 at 1.89 and 2 at 1.99 Å) [LiO₄ tetrahedron, angles 87 to 116°]", "S": "3 O (2 at 1.44 and 1 at 1.46 Å) and 1 F at 1.57 Å", "O1": "1 S at 1.46 Å and 2 Li at 1.99 Å", "O2": "1 S at 1.44 Å and 1 Li at 1.89 Å", "F": "1 S at 1.57 Å"}, "shortest_distances_of_other_pairs_Å": {"Li–Li": 2.88}, "lowest_mixture_of_other_formulas": [{"formula": "Li2S2O7", "space_group": "Pnma", "share_of_atoms": 0.611, "formation_energy_eV_per_atom": -1.808, "structure_is_from": "the Materials Project"}, {"formula": "SO2F2", "space_group": "P4_12_12", "share_of_atoms": 0.278, "formation_energy_eV_per_atom": -1.669, "structure_is_from": "the Materials Project"}, {"formula": "LiF", "space_group": "Fm-3m", "share_of_atoms": 0.111, "formation_energy_eV_per_atom": -3.201, "structure_is_from": "the Materials Project"}], "energy_above_that_mixture_meV_per_atom": -33}, "measured": ["Measured at an unlisted temperature: a = 8.540 Å, b = 7.620 Å, c = 4.980 Å and β = 90.00° (Žák and Kosička, Acta Crystallographica B 34, 38, 1978; COD 2106468). The relaxed volume is 9.8% smaller. In the measured cell, the relaxed fractional coordinates put every atom within 0.26 Å of its measured place.", "Measured: volume 13.50 Å³/atom (diffraction)."], "notes_on_the_results": {"notes": ["DFT reaches this structure both by itself and after a learned potential has taken the relaxation's first steps. No distortion of lower symmetry was looked for, except any that an order of spins or orbitals brings, so the crystal may be unstable against one.", "Its volume ends 10% smaller and its cell's c ends 7% shorter than in the measured structure from which it began. The calculation leaves out thermal and zero-point expansion.", "Through its 4 O, Li shares an edge with 1 Li, and corners with 4 S. Through its 3 O and 1 F, S shares corners with 4 Li.", "The strongest bonds, judged by their lengths, form layers, and the shortest contact between those is O–F at 2.91 Å.", "The formation energy is relative to bcc Li, orthorhombic S₈, O₂ molecules and F₂ molecules.", "No moments survive from a start with parallel spins.", "The band gap is direct, at Γ."]}, "run_times": {"relaxation_and_ground_state": ["r²SCAN+rVV10 single point, 2 runs (12 atoms, spin-polarised): 9 s (54 k-points) and 10 s (64 k-points) on 4 vCPUs (AMD EPYC).", "r²SCAN+rVV10 relaxation, 2 runs (12 atoms): 9 s (288 k-points, 2 steps) and 10 s (64 k-points, 11 steps) on 16 vCPUs (AMD EPYC).", "r²SCAN+rVV10 relaxation, 2 runs (12 atoms): 8 s (36 k-points, 7 steps) and 8 s (48 k-points, 6 steps) on 4 vCPUs (AMD EPYC).", "r²SCAN+rVV10 single point with band energies (12 atoms, 64 k-points, bands at 129 k-points): 6 s on 16 vCPUs (AMD EPYC).", "r²SCAN+rVV10 single point with band energies (12 atoms, 64 k-points, bands at 5 k-points): 6 s on 4 vCPUs (AMD EPYC).", "Together these used 9.4 vCPU-minutes."]}}